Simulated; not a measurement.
{"formula": "NaNpPo2", "space_group": "R-3m", "property": "orbital make-up of the electronic states", "method": {"name": "r²SCAN+rVV10, with Löwdin's projections of the states", "program": "our DFT code", "known_error": "In our tests on 61 crystals, our DFT code and VASP agreed within 0.05 eV on a centre and 1 point on a share nine times in ten, but another choice of orbitals often changes a share by 10 to 60% of itself, and typically moves a centre by 0.1 eV, or by 0.3 for an early metal's d and 0.7 for a metal's p."}, "notes": ["Our DFT code projects the states on free atoms' orbitals, made orthogonal by Löwdin's method, and our own script averages over energy, so counts and shares are approximate.", "A shell's centre is the mean energy of the middle 80% of its filled states, over all its element's atoms, and its marks are the means around their 10% and 90% points. Its count includes its share of the bonds, so a formally empty shell has one too.", "Energies are from the valence-band top, and states are counted down to −12 eV, or −17 for Np 6d and Po 6p. A shell may have gaps between its marks, so its centre is a mean and needn't be a level. Weight in a distant band can pull a mark far out, and the centre too.", "In reality the 5f states of Np are much changed by spin–orbit coupling and by correlation, which are left out, so their figures are only a rough guide.", "The shares of the highest filled and the lowest empty state are means over any states that are degenerate with them. Those within 0.3 eV can differ, since a flatter band nearby can outweigh that state.", "The rest of the states lies in shells that aren't named, such as most elements' outer s, or in no orbital, as between the atoms. Most metals' empty p shells aren't projected on, so their neighbours' counts and shares take in part of that weight.", "The d shell of Np is wide enough to take in part of the neighbours' states, so its weight in the filled states can be too high.", "These states are calculated without spin–orbit coupling, which would split Po 6p, and could mix or swap the make-up of the band edges.", "The remaining notes are on the crystal's structure and ground state.", "Three compounds that might be among its lowest competing phases, Np₅Po₃ (structure by analogy, space group P6_3/mcm, with 16 atoms in its primitive cell), Np₃Po₄ (structure by analogy, space group I-43d, with 14 atoms in its primitive cell) and Np₂Po₃ (structure by analogy, space group I-42d, with 40 atoms in its primitive cell), went uncalculated, so the energy above the hull may be too low.", "Nearly all the compounds of Po from which the hull is built are copies of like elements' compounds, so a missing competing phase is likelier than usual.", "A partly filled 5f shell has several states in r²SCAN, and a calculation can end in one that is up to 0.1 eV per atom above the lowest, with another gap and another ranking of the magnetic orders.", "The ground state's moments on neptunium are the spins alone, without the orbital moments that spin–orbit coupling brings. The real moments on neptunium, and their order, may be quite different, or they may vanish.", "The ground state leaves out spin–orbit coupling, which may narrow or close its gap.", "Without spin–orbit coupling, the gap in r²SCAN+rVV10 of a compound of Pb, Bi or Po can be far wider than the real one, as it is in PbTe and Bi₂Te₃.", "r²SCAN+rVV10 can choose the wrong magnetic order, or give one to a crystal that really has none."], "caution": "The crystal's structure or ground state is in some doubt; see the notes after the results.", "values": {"filled_shells": {"Np 6d": {"electrons_per_atom": 1.9, "centre_eV": -3.33, "lower_mark_eV": -10.6, "upper_mark_eV": -1.7}, "Np 5f": {"electrons_per_atom": 4.2, "centre_eV": -1.39, "lower_mark_eV": -2.2, "upper_mark_eV": -1.0}, "Po 6p": {"electrons_per_atom": 4.6, "centre_eV": -2.63, "lower_mark_eV": -3.9, "upper_mark_eV": -1.6}}, "shares_within_0.3_eV_of_the_valence_band_top_percent": {"Po 6p": 52, "Np 5f": 40, "Np 6d": 6, "the rest": 2}, "shares_within_0.3_eV_of_the_conduction_band_bottom_percent": {"Np 6d": 71, "Np 5f": 13, "Po 6p": 8, "the rest": 8}, "shares_of_the_highest_filled_state_percent": {"Po 6p": 59, "Np 5f": 40, "the rest": 1}, "shares_of_the_lowest_empty_state_percent": {"Np 6d": 84, "Po 6p": 7, "the rest": 8}, "other_spins_edge_below_the_valence_band_top_eV": 1.15, "other_spins_edge_above_the_conduction_band_bottom_eV": 0.58, "top_and_bottom_have_opposite_spins": false}, "structure": {"cell": {"a": 4.631, "c": 22.58}, "sites": [["Na", "3a", 0, 0, 0], ["Np", "3b", 0, 0, 0.5], ["Po", "6c", 0, 0, 0.2479]], "relaxed_in": "r²SCAN+rVV10", "starting_structure": "a guess, made by putting other elements into another crystal's structure, with its cell estimated from like compounds, by learned potentials and a fit to DFT's volumes"}, "ground_state": {"method": "r²SCAN+rVV10", "program": "our DFT code", "energy_above_hull_meV_per_atom": 0, "magnetic_order": "ferromagnetic", "kind_of_order_is_decided_in_this_method": false}, "notes_on_the_results": {"notes": ["The remaining notes are on the crystal's structure and ground state.", "The magnetic order is undecided, since the lowest states are too close to rank with confidence.", "The gap depends on the order: in r²SCAN+rVV10 and on the same k-points, another state, with opposed spins and no net moment, has a gap that is 0.39 eV wider."]}, "run_times": {"this_property": ["Our DFT code, r²SCAN+rVV10 single point with density of states (4 atoms, 8×8×8 k-mesh, 14×14×14 k-mesh for the density of states, spin-polarised): 32 s on 16 vCPUs (Intel Xeon)."]}}